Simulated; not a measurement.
{"formula": "Sc7SnS5", "space_group": "Cmcm", "property": "electric field gradients and quadrupole couplings", "method": {"name": "r²SCAN", "program": "dft", "known_error": "In our tests on 74 crystals, 83 quadrupole couplings of various elements lay typically 10% from the measured ones, and within 25% four times in five, though small ones can be far off."}, "notes": ["The gradients are for atoms at rest. Vzz is the tensor's principal value of largest size. A coupling is the size of eQVzz/h, for the isotope's tabulated quadrupole moment Q (Stone, IAEA, INDC(NDS)-0833, 2021). A site's number counts its element's sites in the structure's order.", "Spin–orbit coupling is left out, which can move the gradients at and beside Sn. In our tests it moved some heavy elements' by next to nothing, and Bi's in Bi₂Se₃ by over half."], "caution": "Some of these results are doubtful; see the notes after them.", "structure": {"cell": {"a": 3.697, "b": 12.249, "c": 21.977}, "sites": [["Sc", "4c", 0, 0.4916, 0.25], ["Sc", "8f", 0, 0.0934, 0.6126], ["Sc", "8f", 0, 0.1762, 0.173], ["Sc", "8f", 0, 0.3611, 0.5354], ["Sn", "4c", 0, 0.8066, 0.25], ["S", "4a", 0, 0, 0], ["S", "8f", 0, 0.2746, 0.0714], ["S", "8f", 0, 0.4543, 0.6393]], "relaxed_in": "r²SCAN", "starting_structure": "a calculated one from the Alexandria database"}, "values": {"sites": {"Sc1": {"Vzz_1e21_V_per_m2": 1.94, "asymmetry": 0.64, "Vzz_axis": "along b", "isotope": "45Sc", "quadrupole_coupling_size_MHz": 10.3, "highest_NQR_line_MHz": 2.11}, "Sc2": {"Vzz_1e21_V_per_m2": 1.26, "asymmetry": 0.28, "Vzz_axis": "towards a neighbouring S", "isotope": "45Sc", "quadrupole_coupling_size_MHz": 6.7, "highest_NQR_line_MHz": 1.43}, "Sc3": {"Vzz_1e21_V_per_m2": -1.42, "asymmetry": 0.03, "Vzz_axis": "at 19° to its shortest bond (to S)", "isotope": "45Sc", "quadrupole_coupling_size_MHz": 7.55, "highest_NQR_line_MHz": 1.62}, "Sc4": {"Vzz_1e21_V_per_m2": -1.25, "asymmetry": 0.03, "Vzz_axis": "towards a neighbouring S", "isotope": "45Sc", "quadrupole_coupling_size_MHz": 6.66, "highest_NQR_line_MHz": 1.43}, "Sn": {"Vzz_1e21_V_per_m2": 6.83, "asymmetry": 0.49}, "S1": {"Vzz_1e21_V_per_m2": 0.72, "asymmetry": 0.44, "isotope": "33S", "quadrupole_coupling_size_MHz": 1.2, "highest_NQR_line_MHz": 0.619}, "S2": {"Vzz_1e21_V_per_m2": -0.92, "asymmetry": 0.05, "isotope": "33S", "quadrupole_coupling_size_MHz": 1.54, "highest_NQR_line_MHz": 0.772}, "S3": {"Vzz_1e21_V_per_m2": -0.84, "asymmetry": 0.55, "isotope": "33S", "quadrupole_coupling_size_MHz": 1.4, "highest_NQR_line_MHz": 0.736}}}, "ground_state": {"method": "r²SCAN", "program": "dft", "energy_above_hull_meV_per_atom": 14, "magnetic_order": "none"}, "notes_on_the_results": {"notes": ["At Sc4, a coarser mesh of k-points changes the gradient by 5%.", "At Sn, S1, S2 and S3, a coarser mesh of k-points may change the gradient by up to a quarter, or by 0.04 × 10²¹ V/m² where it is small."]}, "run_times": {"this_property": ["r²SCAN single point with electric field gradients, 2 runs (26 atoms): 19 s (160 k-points) and 26 s (300 k-points) on 16 vCPUs (AMD EPYC)."]}}